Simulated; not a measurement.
{"formula": "Cr0.5Mn0.5As", "space_group": "P6_3/mmc", "property": "random alloy", "of": {"alloy": "Cr1-xMnxAs", "x": 0.5}, "method": {"name": "r²SCAN on a special quasirandom cell of 64 atoms, at 0 K and without the entropy of mixing", "program": "The DFT code, and icet 4.0 for the arrangement", "known_error": "We have no test on such alloys, and in our tests on eight alloys of two metals, the mixing energy missed the measured or fitted one by 17 meV per atom on average, and by 48 in Cu–Au."}, "notes": ["In our tests on metals, r²SCAN made strong magnets' moments 14% too large on average, and gave moments to many that have no magnetic order, which can also shift a mixing energy.", "Without a U, r²SCAN's gap in a compound with moments on an open d shell can be several times too narrow, or missing.", "The distances are means over each shared site's 8 nearest atoms.", "r²SCAN puts the magnetic metals Cr, Fe and Co too low in energy beside many of their compounds, so one that has been made can seem unstable, most of all where that element is among its competing phases. In our tests, the formation energies of CoSb, Co₂P, Zr₂Co, HfCo₂, FeGe, FeSi and Cr₃Si lay about 0.1 to 0.2 eV per atom above measured ones, but those of Pt's alloys with Cr or Fe (CrPt₃, FePt, FePt₃ and Fe₃Pt) lay about as far below."], "caution": "Some of these results are doubtful; see the notes after them.", "structure": {"cell": {"a": 3.687, "c": 5.87}, "sites": [[{"Cr": 0.5, "Mn": 0.5}, "2a", 0, 0, 0], ["As", "2c", "1/3", "2/3", 0.25]], "relaxed_in": "r²SCAN", "starting_structure": "one between the relaxed CrAs and MnAs, both begun in the structure of CrAs, which is a measured one from the Crystallography Open Database"}, "values": {"mixing_energy_meV_per_atom": -0.4, "interaction_parameter_eV_per_shared_site": -0.003, "formation_energy_eV_per_atom": -0.425, "net_spin_moment_μB_per_atom": 1.7, "mean_sizes_of_spin_moments_in_atomic_spheres_μB": {"Mn": 3.76, "Cr": 3.1, "As": 0.2}, "density_g_per_cm3": 6.17, "volume_Å3_per_atom": 17.28, "volume_above_vegards_law_percent": 1.5, "mean_nearest_neighbour_distances_Å": {"Cr–Cr": 2.95, "Cr–Mn": 2.94, "Cr–As": 2.58, "Mn–Mn": 2.92, "Mn–As": 2.59}}, "ground_state": {"method": "r²SCAN", "program": "dft", "energy_above_hull_meV_per_atom": 11}, "notes_on_the_results": {"notes": ["By a learned potential, MnAs would distort in this structure and gain 48 meV per atom. Its energy and volume leave that out, while the alloy's cell was free to distort, so the mixing energy may be too low, and the departure from Vegard's law may be the distortion's.", "Among measured and predicted phases the hull is of CrMnAs2 (Pnnm), and lies 11 meV per atom below the end members in this structure, from which the mixing energy is taken.", "The mixing energy takes the end members on the cell's own k-points, and would be −0.4 meV per atom with them on their usual meshes. In our tests on small cells of metals, the k-points left errors of up to 4 meV per atom in the mixing energy.", "The cell's spins were started in the ferromagnetic order that was found for MnAs. Another cell, which was started in CrAs's order, gave a mixing energy of 41.0 meV per atom, at x = 0.5. No other start was tried, so a lower state may exist, and a real alloy's spins may be disordered. The mixing energy is taken from each end member's own lowest state, which for CrAs is antiferromagnetic.", "Of its spins, 10 of the 10 on As ended against the net moment, and none had turned over.", "The structure is the supercell's average, in CrAs's symmetry, and the atoms lie up to 0.05 Å from its sites. A learned potential took the relaxation's first steps, and DFT finished it.", "The formation energy is relative to antiferromagnetic δ-Mn (lower in r²SCAN than its usual form), antiferromagnetic bcc Cr and black As (not its usual form).", "The crystal lies 11 meV per atom above another structure of this formula, one from OQMD in space group Pnnm. That structure has a formation energy of −0.437 eV per atom and 17.1 Å³ per atom, and is listed with 8 atoms in its primitive cell. On its own mesh of k-points, that structure's gap is zero in r²SCAN (a full calculation may find another magnetic order, and a gap that differs by about 1 eV)."]}, "run_times": {"this_property": ["r²SCAN single point, 17 runs (8 atoms, spin-polarised): from 8 s (90 k-points) to 25 s (320 k-points, light settings) on 4 vCPUs (AMD EPYC), summing to 4.8 min.", "r²SCAN single point, 21 runs (spin-polarised): from 7 s (8 atoms, 324 k-points, light settings) to 22 s (16 atoms, 192 k-points, light settings) on 16 vCPUs (AMD EPYC), summing to 5.1 min.", "r²SCAN relaxation, 16 runs (spin-polarised): from 11 s (8 atoms, 300 k-points, 3 steps) to 49 s (16 atoms, 150 k-points, 6 steps) on 16 vCPUs, summing to 6.4 min.", "r²SCAN single point with band energies (4 atoms, 3,240 k-points, bands at 883 k-points, spin-polarised): 25 s on 16 vCPUs (AMD EPYC).", "The learned potential PET-OMat, first guess at the structure, which DFT may not use (8 atoms): 13 s on 4 vCPUs (Intel Xeon).", "r²SCAN single point, 8 runs (8 atoms, spin-polarised): from 6 s (72 k-points) to 15 s (360 k-points, light settings) on 4 vCPUs (AMD EPYC), summing to 97 s.", "r²SCAN single point, 22 runs (spin-polarised): from 8 s (8 atoms, 320 k-points, light settings) to 14 min (64 atoms, 120 k-points) on 16 vCPUs, summing to 28 min.", "r²SCAN relaxation, 9 runs (spin-polarised): from 7 s (8 atoms, 280 k-points, 2 steps) to 7.2 min (64 atoms, 48 k-points, 7 steps) on 16 vCPUs, summing to 16 min.", "r²SCAN single point with band energies (4 atoms, 3,000 k-points, bands at 490 k-points, spin-polarised): 17 s on 16 vCPUs (AMD EPYC).", "The learned potential PET-OMat, relaxations of the shaken end members, with the choice of their supercell (64 atoms): 69 s on 4 vCPUs (Intel Xeon).", "icet and the learned potential PET-OMat, search for a special quasirandom structure, and its relaxation to start DFT from (64 atoms): 42 s on 4 vCPUs (AMD EPYC).", "Together these used 16 vCPU-hours.", "Its runs, timed or not, include those on its pure end members."]}}